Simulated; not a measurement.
{"material": "amorphous Nb₂₁Hf₁₂Te₆₇ oxide", "family": "optical oxide films and glasses", "design": {"base": "Te", "second": "Hf", "second_percent": 12, "third": "Nb", "third_percent": 21, "fourth": null, "fourth_percent": 0}, "nominal_atomic_percent": {"Hf": 3.86, "Nb": 6.76, "O": 67.79, "Te": 21.58}, "method": "One cell of this glass, which learned potentials quenched from the melt and DFT then relaxed. One cell's values scatter about the glass's. Springs kept the hot anions from pairing. So fast a quench leaves more disorder than a real glass has, and the composition may really crystallise or unmix. VASP then calculated the cells in r²SCAN+rVV10 at one k-point, without spin. A cell counts as relaxed if no force is over 0.15 eV/Å. A learned potential proposes how the ions follow a strain or a field, and directions in which it slides are pinned. That can leave one cell's modulus a fifth too high. The moduli are Voigt's averages, an upper bound. Neighbours are counted within 1.32 times the cation's usual distance to its three nearest anions, and their means are over the cations. The mean bond length averages each kind of bond's median. The formation energy is from the elements' crystals and molecules, whose runs had their own cutoff and k-meshes, with no correction. The electrons' responses are plain r²SCAN's. The spectrum is of independent electrons on a finer mesh, with the empty bands raised by HSE06's shift. Tauc's line is fitted where α is 30,000 to 200,000 per cm, and no gap is given where it ends well below the cells' lowest transitions. The index is at 633 nm, from ε∞ in a finite field, with that spectrum's dispersion.", "check_against_measurements": {"summary": "Against measurements on dense films and bulk glasses of oxides and oxynitrides, this method's mean error, and its root-mean-square error in a change, were: density 1% low and 5% (45 cases); Young's modulus 18% low and 21% (29 cases); index 1% high and 3% (34 cases); dielectric constant κ 3% low and 37% (76 cases); Tauc gap 13% low and 23% (31 cases, and 1 with no value). Over amorphous materials of all sorts, they were 1% high and 2% for 50 bond lengths, and 1% high and 13% for 53 coordination numbers. No formation energy or thermal conductivity was compared.", "properties": {"density": {"bar": "met", "least_change_taken_as_resolved": "12%"}, "Young's modulus": {"bar": "missed, with an error in a change of 21% (23% among films), against a bar of 11% and 64% for predicting no change", "least_change_taken_as_resolved": "26%"}, "refractive index": {"bar": "missed, with an error in a change of 4.1% among films, against a bar of 3.5% and 19% for predicting no change", "least_change_taken_as_resolved": "7%"}, "dielectric constant κ": {"bar": "missed, with an error in a change of 37% (45% among films), against a bar of 15% and 90% for predicting no change", "least_change_taken_as_resolved": "57%"}, "Tauc gap": {"bar": "missed, with an error in a change of 23%, against a bar of 9% and 39% for predicting no change", "least_change_taken_as_resolved": "26%"}, "mean bond length": {"bar": "missed, with an error in a change of 2.7% among films, against a bar of 2% and 22% for predicting no change", "least_change_taken_as_resolved": "4%"}, "mean coordination number": {"bar": "missed, with an error in a change of 13% (15% among films), against a bar of 10% and 69% for predicting no change", "least_change_taken_as_resolved": "17%"}}}, "atoms_in_the_cell": {"Hf": 4, "Nb": 6, "O": 65, "Te": 21}, "density_g_per_cm3": 5.682, "youngs_modulus_gpa": 51.522, "mean_coordination": 4.613, "mean_bond_length_angstrom": 1.991, "formation_energy_ev_per_atom": -1.806, "static_dielectric_constant": 23.688, "refractive_index": 2.176, "tauc_gap_ev": 3.266, "bulk_modulus_gpa": 37.14, "shear_modulus_gpa": 20.304, "electronic_dielectric_constant": 4.467, "hse06_gap_between_levels_at_gamma_ev": 3.655, "failures": [], "structure_from_the_learned_potential": {"cubic_cell_side_angstrom": 11.232, "positions_angstrom": {"Hf": [[2.337, 4.432, 3.602], [1.114, 8.732, 1.585], [5.041, 5.002, 1.536], [1.483, 5.12, 0.374]], "Nb": [[3.996, 7.796, 0.309], [7.424, 3.063, 10.696], [6.89, 7.632, 2.565], [9.652, 0.104, 2.499], [5.249, 6.076, 5.159], [8.512, 0.002, 10.303]], "O": [[10.605, 1.304, 3.774], [8.386, 3.01, 1.121], [4.949, 10.831, 3.774], [1.861, 2.295, 8.533], [3.097, 9.565, 1.336], [2.607, 4.6, 10.002], [5.852, 10.025, 6.107], [0.764, 4.79, 2.305], [6.701, 5.335, 2.839], [8.236, 4.886, 10.497], [9.574, 9.951, 3.742], [2.232, 7.061, 0.862], [5.327, 9.269, 0.135], [3.645, 0.509, 10.979], [10.831, 4.132, 0.137], [4.183, 3.896, 8.105], [10.607, 1.516, 7.587], [8.569, 7.431, 3.472], [8.19, 7.327, 6.609], [0.512, 6.124, 9.976], [10.683, 1.572, 1.137], [9.041, 10.695, 0.844], [7.916, 0.776, 2.943], [1.702, 7.464, 7.905], [0.429, 10.343, 5.719], [0.403, 10.601, 2.091], [6.826, 9.444, 2.593], [8.944, 5.069, 5.143], [7.535, 7.216, 0.766], [6.835, 3.453, 8.723], [4.628, 6.164, 10.998], [10.821, 7.563, 2.033], [1.574, 5.931, 4.745], [8.996, 0.354, 5.751], [6.318, 1.528, 4.904], [3.491, 2.821, 4.57], [0.429, 8.964, 10.884], [8.065, 0.154, 8.271], [5.814, 8.097, 8.497], [3.702, 0.622, 6.124], [10.678, 4.058, 8.461], [1.847, 2.69, 0.131], [3.131, 4.525, 1.642], [10.659, 6.305, 7.194], [3.498, 9.43, 7.445], [5.782, 3.81, 11.19], [10.242, 8.946, 8.243], [10.864, 7.893, 4.907], [1.955, 1.619, 2.545], [10.477, 11.189, 9.858], [3.902, 7.06, 5.946], [8.184, 7.039, 9.207], [9.292, 5.407, 1.873], [5.544, 3.099, 2.448], [4.137, 5.416, 3.799], [9.007, 2.159, 9.632], [6.019, 5.602, 6.951], [5.991, 4.02, 5.08], [6.145, 7.483, 4.448], [1.971, 8.378, 3.428], [7.036, 1.147, 10.833], [5.076, 7.144, 1.966], [0.956, 3.23, 4.592], [3.278, 8.395, 9.888], [7.842, 9.57, 10.021]], "Te": [[9.961, 9.65, 5.667], [10.148, 6.412, 3.42], [1.258, 0.907, 0.868], [3.716, 7.685, 8.152], [7.009, 3.514, 3.507], [10.998, 2.41, 9.313], [10.157, 3.611, 1.823], [6.807, 10.833, 4.232], [4.605, 10.801, 1.009], [5.644, 4.946, 8.705], [7.594, 8.601, 8.192], [4.77, 2.326, 5.834], [8.709, 1.53, 7.186], [0.915, 5.595, 8.219], [1.592, 7.789, 5.148], [0.394, 9.742, 9.17], [8.849, 5.579, 6.929], [3.193, 2.801, 9.758], [4.059, 10.058, 5.592], [8.971, 6.539, 10.954], [1.151, 1.39, 4.379]]}}, "structure_relaxed_by_dft": {"cubic_cell_side_angstrom": 11.341, "positions_angstrom": {"Hf": [[2.355, 4.519, 3.61], [1.112, 8.778, 1.608], [5.069, 5.073, 1.576], [1.498, 5.184, 0.39]], "Nb": [[4.025, 7.859, 0.323], [7.502, 3.145, 10.793], [6.956, 7.677, 2.617], [9.852, 0.054, 2.481], [5.279, 6.112, 5.21], [8.555, 0.053, 10.369]], "O": [[10.734, 1.255, 3.806], [8.528, 3.046, 1.087], [5.072, 10.888, 3.811], [1.929, 2.412, 8.591], [3.12, 9.591, 1.436], [2.631, 4.622, 10.146], [5.942, 10.107, 6.235], [0.794, 4.882, 2.31], [6.766, 5.389, 2.852], [8.357, 4.979, 10.59], [9.581, 10.034, 3.797], [2.253, 7.126, 0.864], [5.297, 9.398, 0.167], [3.51, 0.514, 0.016], [10.98, 4.142, 0.141], [4.272, 3.967, 8.28], [10.698, 1.575, 7.678], [8.674, 7.454, 3.434], [8.27, 7.413, 6.739], [0.529, 6.171, 10.088], [10.862, 1.597, 1.199], [9.078, 10.947, 0.827], [7.993, 0.735, 2.964], [1.736, 7.512, 8.021], [0.421, 10.392, 5.679], [0.253, 10.561, 2.112], [6.929, 9.498, 2.653], [9.049, 5.167, 5.264], [7.564, 7.246, 0.783], [6.923, 3.532, 8.844], [4.638, 6.213, 11.139], [10.948, 7.578, 2.044], [1.584, 5.999, 4.763], [9.156, 0.34, 5.822], [6.349, 1.579, 4.872], [3.507, 2.866, 4.592], [0.445, 9.082, 11.028], [8.176, 0.221, 8.332], [5.866, 8.14, 8.585], [3.801, 0.595, 6.073], [10.774, 4.129, 8.544], [1.877, 2.68, 0.151], [3.157, 4.569, 1.656], [10.789, 6.401, 7.291], [3.526, 9.484, 7.489], [5.909, 3.918, 0.021], [10.316, 9.001, 8.464], [10.952, 7.948, 4.896], [2.019, 1.416, 2.572], [10.542, 11.305, 9.965], [3.926, 7.044, 6.017], [8.2, 7.168, 9.354], [9.411, 5.438, 1.857], [5.585, 3.168, 2.474], [4.178, 5.482, 3.801], [9.139, 2.231, 9.749], [6.043, 5.623, 7.025], [6.017, 4.079, 5.097], [6.207, 7.506, 4.481], [1.945, 8.433, 3.475], [7.096, 1.247, 10.866], [5.131, 7.226, 1.975], [0.966, 3.232, 4.453], [3.344, 8.442, 9.977], [7.853, 9.744, 10.108]], "Te": [[10.056, 9.727, 5.66], [10.248, 6.427, 3.395], [1.347, 0.971, 0.801], [3.729, 7.767, 8.225], [7.041, 3.575, 3.54], [11.064, 2.487, 9.389], [10.26, 3.623, 1.802], [6.956, 10.969, 4.195], [4.581, 10.853, 1.152], [5.753, 5.045, 8.797], [7.619, 8.696, 8.293], [4.799, 2.314, 5.817], [8.827, 1.54, 7.2], [0.92, 5.684, 8.321], [1.546, 7.851, 5.18], [0.339, 9.862, 9.32], [8.967, 5.682, 7.033], [3.266, 2.883, 9.781], [4.209, 10.112, 5.634], [9.01, 6.645, 11.063], [1.173, 1.393, 4.373]]}}, "run_times": ["melt and quench on the learned potential PET-MAD-S 1.6 (with VASP's single points, to correct its pressure), 6 runs (96 to 103 atoms): 3,795 to 5,829 s each on 4 vCPUs (Intel Xeon).", "r²SCAN+rVV10 relaxation in VASP, 6 runs (96 to 103 atoms): 380 to 708 s each on 16 vCPUs (AMD EPYC, Intel Xeon).", "r²SCAN response to a field in VASP, 4 runs (96 to 103 atoms): 1,071 to 2,737 s each on 16 vCPUs (AMD EPYC, Intel Xeon).", "r²SCAN+rVV10 force constants in VASP, 4 runs (96 to 103 atoms): 558 to 661 s each on 16 vCPUs (AMD EPYC, Intel Xeon).", "r²SCAN+rVV10 elastic constants in VASP, 5 runs (96 to 103 atoms): 685 to 1,703 s each on 16 vCPUs (AMD EPYC, Intel Xeon).", "HSE06 levels in VASP, 4 runs (96 to 103 atoms): 208 to 260 s each on 16 vCPUs (AMD EPYC, Intel Xeon).", "r²SCAN optical spectrum in VASP, 4 runs (96 to 103 atoms): 620 to 1,016 s each on 16 vCPUs (AMD EPYC, Intel Xeon).", "r²SCAN+rVV10 elastic constants in VASP, with no result: 907 s on 16 vCPUs (Intel Xeon)."]}